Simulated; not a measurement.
{"material": "amorphous Ta₀.₈Mg₀.₂O₁.₃₄N₀.₅₇ on GaN", "family": "amorphous insulators on GaN and silicon carbide", "design": {"channel": "GaN", "host": "Ta", "guest": "Mg", "share": 0.2, "nitrogen": 0.3}, "what": "one periodic stack of amorphous Ta₀.₈Mg₀.₂O₁.₃₄N₀.₅₇ and GaN(0001), with two interfaces", "formula": "Ga120Mg8Ta30H18N144O56", "method": "Quenched from the melt with the learned potential PET-MAD, and partly relaxed in r²SCAN with the channel's inner planes held. The barriers use this stack's line-up, HSE06 edges for the channel, and dielectric-dependent PBE0 edges for the vibrating glass. The channel is two mirrored halves, whose backs are capped with hydrogen and face each other across a gap.", "check_against_measurements": {"summary": "Barriers for holes were compared with 18 photoemission values from three groups, mostly of simple oxides on GaN. A change of insulator within one group's values was 0.63 eV off, against 1.03 eV for predicting no change, but among the metal oxides alone it was hardly better than predicting no change. Barriers for electrons failed the same check (1.6 eV off, no better than no change), and oxynitrides, the interface's own dipole and the other properties are unchecked.", "properties": {"barrier for holes": {"bar": "missed, with an error in a change of 0.63 eV, where 0.5 was allowed and predicting no change gives 1.03", "least_change_taken_as_resolved": "0.65 eV"}}, "failed": {"barrier for electrons": "an error in a change of 1.63 eV, against a bar of 0.50 and 1.60 for predicting no change"}}, "known_limit": "Against 12 measured cases on GaN and SiC, ten of this method's conduction edges were within about 0.8 eV, as often high as low. MgO's was about 3 eV too low, and that of an oxide of Al and Ti 1.5 eV too high. So a change in the barrier for electrons between insulators was no better than predicting none.", "caveats": ["By our own rule, a cell is partly crystallised if its cations' strongest Bragg peak is over half a perfect crystal's. Glassy ones have 0.15 to 0.4 of it, and some lie between.", "The hybrid's gaps of these glasses can miss those of real films by about 2 eV either way. Silica's is 9.9 eV against a measured 8.9 (Afanas'ev and Stesmans, 2000), and MgO's barriers on GaN are 2.3 eV for holes and 0.1 for electrons, against a measured 1.2 and 2.8 (Supardan and colleagues, 2019)."], "against_photoemission": "This very pair wasn't compared. In the check's Ta₂O₅ on GaN, the insulator's conduction edge over the channel's valence edge is 0.78 eV above one group's measured value, and the barrier for holes is 0.44 eV above one group's measured value. Nitrogen moves the valence edge, and this design may miss by another amount.", "quench_ps": 13.8, "partly_crystallised": false, "strongest_bragg_peak_of_the_cations": 0.335, "barriers_ev": {"electrons": 0.68, "holes": 0.083}, "r2scan_gap_at_one_k_point_ev": 1.819, "largest_force_left_ev_angstrom": 0.101, "structure_from_learned_potential": {"lattice_angstrom": [[9.567, 5.524, 0.0], [-9.567, 5.524, 0.0], [0.0, 0.0, 46.416]], "sites_fractional": [["Ga", 0.0011, 0.5012, 0.603], ["Ga", 0.1698, 0.835, 0.6039], ["Ga", 0.0061, 0.0013, 0.6038], ["Ga", 0.1704, 0.3359, 0.6057], ["Ga", 0.334, 0.6687, 0.6031], ["Ga", 0.3381, 0.1691, 0.6048], ["Ga", 0.5005, 0.5021, 0.6045], ["Ga", 0.6669, 0.835, 0.6054], ["Ga", 0.4999, 0.9969, 0.6072], ["Ga", 0.6653, 0.334, 0.6048], ["Ga", 0.8341, 0.67, 0.6015], ["Ga", 0.835, 0.1673, 0.5965], ["N", 0.1665, 0.6684, 0.5898], ["N", 0.3388, 0.0016, 0.5908], ["N", 0.1695, 0.1698, 0.5912], ["N", 0.3329, 0.5011, 0.5903], ["N", 0.5021, 0.8354, 0.5911], ["N", 0.5017, 0.3343, 0.59], ["N", 0.6656, 0.6704, 0.5898], ["N", 0.8375, 0.0007, 0.5904], ["N", 0.6664, 0.1666, 0.5912], ["N", 0.8327, 0.4991, 0.5909], ["N", 0.0036, 0.8354, 0.5896], ["N", 0.0031, 0.3332, 0.59], ["Ga", 0.1671, 0.6677, 0.5482], ["Ga", 0.3343, 0.0004, 0.549], ["Ga", 0.1675, 0.1676, 0.5489], ["Ga", 0.3336, 0.5001, 0.5486], ["Ga", 0.5005, 0.834, 0.5489], ["Ga", 0.4998, 0.3335, 0.5485], ["Ga", 0.6655, 0.6668, 0.5483], ["Ga", 0.8338, 0.9978, 0.5477], ["Ga", 0.6641, 0.1664, 0.5481], ["Ga", 0.8328, 0.4994, 0.5485], ["Ga", 0.0011, 0.8337, 0.5479], ["Ga", 0.0027, 0.3349, 0.5475], ["N", 0.0, 0.5, 0.5347], ["N", 0.1667, 0.8333, 0.5347], ["N", 0.0, 0.0, 0.5347], ["N", 0.1667, 0.3333, 0.5347], ["N", 0.3333, 0.6667, 0.5347], ["N", 0.3333, 0.1667, 0.5347], ["N", 0.5, 0.5, 0.5347], ["N", 0.6667, 0.8333, 0.5347], ["N", 0.5, 0.0, 0.5347], ["N", 0.6667, 0.3333, 0.5347], ["N", 0.8333, 0.6667, 0.5347], ["N", 0.8333, 0.1667, 0.5347], ["Ga", 0.0, 0.5, 0.4926], ["Ga", 0.1667, 0.8333, 0.4926], ["Ga", 0.0, 0.0, 0.4926], ["Ga", 0.1667, 0.3333, 0.4926], ["Ga", 0.3333, 0.6667, 0.4926], ["Ga", 0.3333, 0.1667, 0.4926], ["Ga", 0.5, 0.5, 0.4926], ["Ga", 0.6667, 0.8333, 0.4926], ["Ga", 0.5, 0.0, 0.4926], ["Ga", 0.6667, 0.3333, 0.4926], ["Ga", 0.8333, 0.6667, 0.4926], ["Ga", 0.8333, 0.1667, 0.4926], ["N", 0.1667, 0.6667, 0.4788], ["N", 0.3333, 1.0, 0.4788], ["N", 0.1667, 0.1667, 0.4788], ["N", 0.3333, 0.5, 0.4788], ["N", 0.5, 0.8333, 0.4788], ["N", 0.5, 0.3333, 0.4788], ["N", 0.6667, 0.6667, 0.4788], ["N", 0.8333, 1.0, 0.4788], ["N", 0.6667, 0.1667, 0.4788], ["N", 0.8333, 0.5, 0.4788], ["N", 0.0, 0.8333, 0.4788], ["N", 1.0, 0.3333, 0.4788], ["Ga", 0.1667, 0.6667, 0.4366], ["Ga", 0.3333, 1.0, 0.4366], ["Ga", 0.1667, 0.1667, 0.4366], ["Ga", 0.3333, 0.5, 0.4366], ["Ga", 0.5, 0.8333, 0.4366], ["Ga", 0.5, 0.3333, 0.4366], ["Ga", 0.6667, 0.6667, 0.4366], ["Ga", 0.8333, 1.0, 0.4366], ["Ga", 0.6667, 0.1667, 0.4366], ["Ga", 0.8333, 0.5, 0.4366], ["Ga", 0.0, 0.8333, 0.4366], ["Ga", 1.0, 0.3333, 0.4366], ["N", 0.0, 0.5, 0.4228], ["N", 0.1667, 0.8333, 0.4228], ["N", 0.0, 0.0, 0.4228], ["N", 0.1667, 0.3333, 0.4228], ["N", 0.3333, 0.6667, 0.4228], ["N", 0.3333, 0.1667, 0.4228], ["N", 0.5, 0.5, 0.4228], ["N", 0.6667, 0.8333, 0.4228], ["N", 0.5, 0.0, 0.4228], ["N", 0.6667, 0.3333, 0.4228], ["N", 0.8333, 0.6667, 0.4228], ["N", 0.8333, 0.1667, 0.4228], ["Ga", 0.0, 0.5, 0.3807], ["Ga", 0.1667, 0.8333, 0.3807], ["Ga", 0.0, 0.0, 0.3807], ["Ga", 0.1667, 0.3333, 0.3807], ["Ga", 0.3333, 0.6667, 0.3807], ["Ga", 0.3333, 0.1667, 0.3807], ["Ga", 0.5, 0.5, 0.3807], ["Ga", 0.6667, 0.8333, 0.3807], ["Ga", 0.5, 0.0, 0.3807], ["Ga", 0.6667, 0.3333, 0.3807], ["Ga", 0.8333, 0.6667, 0.3807], ["Ga", 0.8333, 0.1667, 0.3807], ["N", 0.1667, 0.6667, 0.3669], ["N", 0.3333, 1.0, 0.3669], ["N", 0.1667, 0.1667, 0.3669], ["N", 0.3333, 0.5, 0.3669], ["N", 0.5, 0.8333, 0.3669], ["N", 0.5, 0.3333, 0.3669], ["N", 0.6667, 0.6667, 0.3669], ["N", 0.8333, 1.0, 0.3669], ["N", 0.6667, 0.1667, 0.3669], ["N", 0.8333, 0.5, 0.3669], ["N", 0.0, 0.8333, 0.3669], ["N", 1.0, 0.3333, 0.3669], ["H", 0.3333, 1.0, 0.3449], ["H", 0.1667, 0.1667, 0.3449], ["H", 0.3333, 0.5, 0.3449], ["H", 0.5, 0.8333, 0.3449], ["H", 0.6667, 0.6667, 0.3449], ["H", 0.6667, 0.1667, 0.3449], ["H", 0.8333, 0.5, 0.3449], ["H", 0.0, 0.8333, 0.3449], ["H", 1.0, 0.3333, 0.3449], ["Ga", 0.0002, 0.5041, 0.001], ["Ga", 0.1665, 0.8385, 0.9993], ["Ga", 0.0014, 0.004, 0.9996], ["Ga", 0.1681, 0.336, 0.9999], ["Ga", 0.3326, 0.6698, 0.0012], ["Ga", 0.3347, 0.1748, 0.9977], ["Ga", 0.4975, 0.5046, 0.0024], ["Ga", 0.6656, 0.8354, 0.0003], ["Ga", 0.5018, 0.0033, 1.0], ["Ga", 0.6687, 0.3359, 0.9991], ["Ga", 0.827, 0.6673, 0.0], ["Ga", 0.8327, 0.166, 0.0007], ["N", 0.1652, 0.672, 0.014], ["N", 0.3351, 0.0078, 0.0129], ["N", 0.1688, 0.1698, 0.0137], ["N", 0.3293, 0.503, 0.015], ["N", 0.5, 0.8361, 0.0146], ["N", 0.5011, 0.3359, 0.013], ["N", 0.664, 0.6701, 0.0147], ["N", 0.8354, 0.001, 0.0141], ["N", 0.6675, 0.1703, 0.0138], ["N", 0.8325, 0.5031, 0.0136], ["N", 0.9969, 0.8335, 0.0127], ["N", 1.0, 0.335, 0.014], ["Ga", 0.1665, 0.6676, 0.0559], ["Ga", 0.3339, 0.0016, 0.0552], ["Ga", 0.1675, 0.1672, 0.0556], ["Ga", 0.3322, 0.5003, 0.0565], ["Ga", 0.5003, 0.8337, 0.0561], ["Ga", 0.4998, 0.3326, 0.0555], ["Ga", 0.6666, 0.6676, 0.0563], ["Ga", 0.834, 0.0001, 0.0559], ["Ga", 0.6668, 0.1672, 0.0558], ["Ga", 0.8331, 0.5002, 0.0557], ["Ga", 0.9997, 0.8333, 0.0554], ["Ga", 0.0003, 0.3333, 0.0559], ["N", 0.0, 0.5, 0.0697], ["N", 0.1667, 0.8333, 0.0697], ["N", 0.0, 0.0, 0.0697], ["N", 0.1667, 0.3333, 0.0697], ["N", 0.3333, 0.6667, 0.0697], ["N", 0.3333, 0.1667, 0.0697], ["N", 0.5, 0.5, 0.0697], ["N", 0.6667, 0.8333, 0.0697], ["N", 0.5, 0.0, 0.0697], ["N", 0.6667, 0.3333, 0.0697], ["N", 0.8333, 0.6667, 0.0697], ["N", 0.8333, 0.1667, 0.0697], ["Ga", 0.0, 0.5, 0.1119], ["Ga", 0.1667, 0.8333, 0.1119], ["Ga", 0.0, 0.0, 0.1119], ["Ga", 0.1667, 0.3333, 0.1119], ["Ga", 0.3333, 0.6667, 0.1119], ["Ga", 0.3333, 0.1667, 0.1119], ["Ga", 0.5, 0.5, 0.1119], ["Ga", 0.6667, 0.8333, 0.1119], ["Ga", 0.5, 0.0, 0.1119], ["Ga", 0.6667, 0.3333, 0.1119], ["Ga", 0.8333, 0.6667, 0.1119], ["Ga", 0.8333, 0.1667, 0.1119], ["N", 0.1667, 0.6667, 0.1257], ["N", 0.3333, 1.0, 0.1257], ["N", 0.1667, 0.1667, 0.1257], ["N", 0.3333, 0.5, 0.1257], ["N", 0.5, 0.8333, 0.1257], ["N", 0.5, 0.3333, 0.1257], ["N", 0.6667, 0.6667, 0.1257], ["N", 0.8333, 1.0, 0.1257], ["N", 0.6667, 0.1667, 0.1257], ["N", 0.8333, 0.5, 0.1257], ["N", 0.0, 0.8333, 0.1257], ["N", 1.0, 0.3333, 0.1257], ["Ga", 0.1667, 0.6667, 0.1679], ["Ga", 0.3333, 1.0, 0.1679], ["Ga", 0.1667, 0.1667, 0.1679], ["Ga", 0.3333, 0.5, 0.1679], ["Ga", 0.5, 0.8333, 0.1679], ["Ga", 0.5, 0.3333, 0.1679], ["Ga", 0.6667, 0.6667, 0.1679], ["Ga", 0.8333, 1.0, 0.1679], ["Ga", 0.6667, 0.1667, 0.1679], ["Ga", 0.8333, 0.5, 0.1679], ["Ga", 0.0, 0.8333, 0.1679], ["Ga", 1.0, 0.3333, 0.1679], ["N", 0.0, 0.5, 0.1817], ["N", 0.1667, 0.8333, 0.1817], ["N", 0.0, 0.0, 0.1817], ["N", 0.1667, 0.3333, 0.1817], ["N", 0.3333, 0.6667, 0.1817], ["N", 0.3333, 0.1667, 0.1817], ["N", 0.5, 0.5, 0.1817], ["N", 0.6667, 0.8333, 0.1817], ["N", 0.5, 0.0, 0.1817], ["N", 0.6667, 0.3333, 0.1817], ["N", 0.8333, 0.6667, 0.1817], ["N", 0.8333, 0.1667, 0.1817], ["Ga", 0.0, 0.5, 0.2238], ["Ga", 0.1667, 0.8333, 0.2238], ["Ga", 0.0, 0.0, 0.2238], ["Ga", 0.1667, 0.3333, 0.2238], ["Ga", 0.3333, 0.6667, 0.2238], ["Ga", 0.3333, 0.1667, 0.2238], ["Ga", 0.5, 0.5, 0.2238], ["Ga", 0.6667, 0.8333, 0.2238], ["Ga", 0.5, 0.0, 0.2238], ["Ga", 0.6667, 0.3333, 0.2238], ["Ga", 0.8333, 0.6667, 0.2238], ["Ga", 0.8333, 0.1667, 0.2238], ["N", 0.1667, 0.6667, 0.2376], ["N", 0.3333, 1.0, 0.2376], ["N", 0.1667, 0.1667, 0.2376], ["N", 0.3333, 0.5, 0.2376], ["N", 0.5, 0.8333, 0.2376], ["N", 0.5, 0.3333, 0.2376], ["N", 0.6667, 0.6667, 0.2376], ["N", 0.8333, 1.0, 0.2376], ["N", 0.6667, 0.1667, 0.2376], ["N", 0.8333, 0.5, 0.2376], ["N", 0.0, 0.8333, 0.2376], ["N", 1.0, 0.3333, 0.2376], ["H", 0.3333, 1.0, 0.2596], ["H", 0.1667, 0.1667, 0.2596], ["H", 0.3333, 0.5, 0.2596], ["H", 0.5, 0.8333, 0.2596], ["H", 0.6667, 0.6667, 0.2596], ["H", 0.6667, 0.1667, 0.2596], ["H", 0.8333, 0.5, 0.2596], ["H", 0.0, 0.8333, 0.2596], ["H", 1.0, 0.3333, 0.2596], ["O", 0.5329, 0.2142, 0.8725], ["Ta", 0.3433, 0.8449, 0.9407], ["O", 0.9778, 0.3793, 0.7429], ["N", 0.1353, 0.0216, 0.7514], ["N", 0.529, 0.0127, 0.648], ["O", 0.8755, 0.324, 0.853], ["O", 0.1614, 0.1537, 0.8349], ["O", 0.4597, 0.4944, 0.9639], ["O", 0.9486, 0.769, 0.8594], ["O", 0.9718, 0.3159, 0.9058], ["O", 0.0004, 0.3542, 0.8007], ["O", 0.4951, 0.8769, 0.9086], ["Ta", 0.8995, 0.9264, 0.8821], ["Ta", 0.0274, 0.7143, 0.8937], ["Ta", 0.175, 0.0144, 0.9369], ["N", 0.9724, 0.1185, 0.8711], ["N", 0.8362, 0.1631, 0.9592], ["O", 0.5336, 0.4424, 0.9165], ["Mg", 0.7917, 0.3036, 0.7227], ["Ta", 0.0456, 0.4931, 0.8307], ["O", 0.1844, 0.8859, 0.8004], ["Ta", 0.6386, 0.9688, 0.6763], ["N", 0.8668, 0.8093, 0.7423], ["Ta", 0.6146, 0.9221, 0.7996], ["O", 0.6778, 0.8631, 0.9612], ["O", 0.3427, 0.0008, 0.9114], ["Ta", 0.0522, 0.8484, 0.7719], ["Ta", 0.8894, 0.2177, 0.7737], ["Mg", 0.3462, 0.352, 0.6666], ["N", 0.5409, 0.5614, 0.7387], ["Ta", 0.1127, 0.5723, 0.7364], ["O", 0.4212, 0.2146, 0.8102], ["Ta", 0.4346, 0.6367, 0.7205], ["O", 0.7419, 0.6723, 0.6897], ["O", 0.6909, 0.1449, 0.9076], ["O", 0.0906, 0.6236, 0.8643], ["N", 0.048, 0.7079, 0.7453], ["O", 0.4598, 0.6371, 0.874], ["O", 0.8991, 0.8031, 0.7985], ["Ta", 0.5742, 0.4113, 0.7293], ["N", 0.7486, 0.9231, 0.9029], ["N", 0.0418, 0.9022, 0.9055], ["O", 0.5388, 0.7729, 0.8256], ["N", 0.1761, 0.4437, 0.8562], ["Mg", 0.6597, 0.5062, 0.6621], ["O", 0.6477, 0.5995, 0.8058], ["N", 0.2994, 0.6251, 0.7456], ["O", 0.9445, 0.1251, 0.745], ["N", 0.1111, 0.5738, 0.6967], ["O", 0.8181, 0.6803, 0.6404], ["Ta", 0.8913, 0.6875, 0.718], ["Mg", 0.248, 0.0554, 0.8226], ["O", 0.4994, 0.491, 0.6429], ["Ta", 0.5956, 0.8407, 0.8713], ["O", 0.1743, 0.8545, 0.6434], ["N", 0.5125, 0.9921, 0.9593], ["Ta", 0.2696, 0.606, 0.8824], ["Ta", 0.8202, 0.6585, 0.8284], ["O", 0.6697, 0.3065, 0.816], ["O", 0.6095, 0.8314, 0.7666], ["O", 0.3312, 0.5082, 0.691], ["Ta", 0.1788, 0.5217, 0.6632], ["Ta", 0.9921, 0.0102, 0.724], ["O", 0.3986, 0.3779, 0.8494], ["Ta", 0.5584, 0.1825, 0.7864], ["Ta", 0.5426, 0.3278, 0.8429], ["N", 0.1651, 0.3339, 0.9584], ["Ta", 0.5297, 0.1694, 0.6711], ["Mg", 0.5116, 0.5823, 0.837], ["O", 0.3461, 0.0322, 0.6934], ["Ta", 0.1886, 0.271, 0.8645], ["Ta", 0.1959, 0.0014, 0.6666], ["O", 0.3227, 0.1978, 0.9553], ["O", 0.6493, 0.3262, 0.6452], ["O", 0.7474, 0.8098, 0.8543], ["N", 0.6698, 0.149, 0.6932], ["O", 0.8316, 0.9697, 0.6939], ["O", 0.3789, 0.801, 0.863], ["O", 0.6766, 0.3531, 0.9589], ["N", 0.8665, 0.5741, 0.9087], ["N", 0.4952, 0.3255, 0.6938], ["Ta", 0.8354, 0.8369, 0.664], ["O", 0.9959, 0.4855, 0.9612], ["O", 0.1912, 0.631, 0.8108], ["Ta", 0.6757, 0.0043, 0.9393], ["O", 0.2873, 0.5033, 0.9132], ["O", 0.0206, 0.4817, 0.6413], ["O", 0.3247, 0.6962, 0.9621], ["O", 0.2411, 0.2342, 0.9019], ["N", 0.7211, 0.2091, 0.7629], ["O", 0.1519, 0.1187, 0.6978], ["Ta", 0.7059, 0.4994, 0.9351], ["Ta", 0.3391, 0.382, 0.9354], ["N", 0.33, 0.1566, 0.6453], ["N", 0.6377, 0.0245, 0.8576], ["O", 0.6784, 0.5129, 0.8536], ["O", 0.48, 0.2394, 0.7526], ["O", 0.0056, 0.8512, 0.692], ["N", 0.1969, 0.8769, 0.9584], ["O", 0.7738, 0.6433, 0.9614], ["O", 0.0392, 0.0114, 0.9603], ["O", 0.3267, 0.9852, 0.8509], ["O", 0.9124, 0.5646, 0.8185], ["Mg", 0.3047, 0.8279, 0.823], ["O", 0.1824, 0.3563, 0.646], ["Ta", 0.9974, 0.3314, 0.9452], ["Ta", 0.8248, 0.1769, 0.8774], ["Ta", 0.4571, 0.0126, 0.8792], ["N", 0.7023, 0.8781, 0.6454], ["O", 0.3142, 0.6702, 0.6427], ["O", 0.0097, 0.979, 0.6443], ["O", 0.808, 0.062, 0.8001], ["Mg", 0.3108, 0.1286, 0.7261], ["N", 0.4849, 0.9902, 0.796], ["Mg", 0.6872, 0.7068, 0.7696], ["N", 0.7708, 0.4817, 0.7236], ["O", 0.5229, 0.8172, 0.6997], ["O", 0.1973, 0.7059, 0.9102]]}, "structure_after_r2scan": {"lattice_angstrom": [[9.567, 5.524, 0.0], [-9.567, 5.524, 0.0], [0.0, 0.0, 46.416]], "sites_fractional": [["Ga", 0.9996, 0.499, 0.6036], ["Ga", 0.168, 0.8329, 0.6045], ["Ga", 0.0033, 0.998, 0.6045], ["Ga", 0.1681, 0.3331, 0.6058], ["Ga", 0.332, 0.6658, 0.6037], ["Ga", 0.3349, 0.166, 0.6051], ["Ga", 0.4987, 0.4991, 0.6048], ["Ga", 0.6643, 0.8311, 0.6057], ["Ga", 0.4987, 0.9943, 0.6078], ["Ga", 0.663, 0.3302, 0.6054], ["Ga", 0.832, 0.6667, 0.6017], ["Ga", 0.8336, 0.1652, 0.5973], ["N", 0.1652, 0.6664, 0.5902], ["N", 0.3373, 0.9991, 0.5912], ["N", 0.1662, 0.1666, 0.5913], ["N", 0.3313, 0.4989, 0.5905], ["N", 0.5, 0.8325, 0.5913], ["N", 0.5, 0.3314, 0.5903], ["N", 0.664, 0.6674, 0.5898], ["N", 0.8354, 0.9981, 0.5908], ["N", 0.6648, 0.1638, 0.5914], ["N", 0.8309, 0.496, 0.5911], ["N", 0.0018, 0.8329, 0.5898], ["N", 0.0015, 0.3316, 0.5901], ["Ga", 0.167, 0.6675, 0.5485], ["Ga", 0.3342, 0.0001, 0.5493], ["Ga", 0.167, 0.1671, 0.5491], ["Ga", 0.3335, 0.4999, 0.5488], ["Ga", 0.5, 0.8337, 0.5491], ["Ga", 0.4996, 0.3331, 0.5488], ["Ga", 0.6652, 0.6664, 0.5484], ["Ga", 0.8337, 0.9977, 0.548], ["Ga", 0.6639, 0.1661, 0.5484], ["Ga", 0.8326, 0.499, 0.5487], ["Ga", 0.0009, 0.8335, 0.5482], ["Ga", 0.0024, 0.3347, 0.5478], ["N", 0.0, 0.5, 0.5347], ["N", 0.1667, 0.8333, 0.5347], ["N", 0.0, 0.0, 0.5347], ["N", 0.1667, 0.3333, 0.5347], ["N", 0.3333, 0.6667, 0.5347], ["N", 0.3333, 0.1667, 0.5347], ["N", 0.5, 0.5, 0.5347], ["N", 0.6667, 0.8333, 0.5347], ["N", 0.5, 0.0, 0.5347], ["N", 0.6667, 0.3333, 0.5347], ["N", 0.8333, 0.6667, 0.5347], ["N", 0.8333, 0.1667, 0.5347], ["Ga", 0.0, 0.5, 0.4926], ["Ga", 0.1667, 0.8333, 0.4926], ["Ga", 0.0, 0.0, 0.4926], ["Ga", 0.1667, 0.3333, 0.4926], ["Ga", 0.3333, 0.6667, 0.4926], ["Ga", 0.3333, 0.1667, 0.4926], ["Ga", 0.5, 0.5, 0.4926], ["Ga", 0.6667, 0.8333, 0.4926], ["Ga", 0.5, 0.0, 0.4926], ["Ga", 0.6667, 0.3333, 0.4926], ["Ga", 0.8333, 0.6667, 0.4926], ["Ga", 0.8333, 0.1667, 0.4926], ["N", 0.1667, 0.6667, 0.4788], ["N", 0.3333, 1.0, 0.4788], ["N", 0.1667, 0.1667, 0.4788], ["N", 0.3333, 0.5, 0.4788], ["N", 0.5, 0.8333, 0.4788], ["N", 0.5, 0.3333, 0.4788], ["N", 0.6667, 0.6667, 0.4788], ["N", 0.8333, 1.0, 0.4788], ["N", 0.6667, 0.1667, 0.4788], ["N", 0.8333, 0.5, 0.4788], ["N", 0.0, 0.8333, 0.4788], ["N", 1.0, 0.3333, 0.4788], ["Ga", 0.1667, 0.6667, 0.4366], ["Ga", 0.3333, 1.0, 0.4366], ["Ga", 0.1667, 0.1667, 0.4366], ["Ga", 0.3333, 0.5, 0.4366], ["Ga", 0.5, 0.8333, 0.4366], ["Ga", 0.5, 0.3333, 0.4366], ["Ga", 0.6667, 0.6667, 0.4366], ["Ga", 0.8333, 1.0, 0.4366], ["Ga", 0.6667, 0.1667, 0.4366], ["Ga", 0.8333, 0.5, 0.4366], ["Ga", 0.0, 0.8333, 0.4366], ["Ga", 1.0, 0.3333, 0.4366], ["N", 0.0, 0.5, 0.4228], ["N", 0.1667, 0.8333, 0.4228], ["N", 0.0, 0.0, 0.4228], ["N", 0.1667, 0.3333, 0.4228], ["N", 0.3333, 0.6667, 0.4228], ["N", 0.3333, 0.1667, 0.4228], ["N", 0.5, 0.5, 0.4228], ["N", 0.6667, 0.8333, 0.4228], ["N", 0.5, 0.0, 0.4228], ["N", 0.6667, 0.3333, 0.4228], ["N", 0.8333, 0.6667, 0.4228], ["N", 0.8333, 0.1667, 0.4228], ["Ga", 0.0, 0.5, 0.3807], ["Ga", 0.1667, 0.8333, 0.3807], ["Ga", 0.0, 0.0, 0.3807], ["Ga", 0.1667, 0.3333, 0.3807], ["Ga", 0.3333, 0.6667, 0.3807], ["Ga", 0.3333, 0.1667, 0.3807], ["Ga", 0.5, 0.5, 0.3807], ["Ga", 0.6667, 0.8333, 0.3807], ["Ga", 0.5, 0.0, 0.3807], ["Ga", 0.6667, 0.3333, 0.3807], ["Ga", 0.8333, 0.6667, 0.3807], ["Ga", 0.8333, 0.1667, 0.3807], ["N", 0.1667, 0.6667, 0.3669], ["N", 0.3333, 1.0, 0.3669], ["N", 0.1667, 0.1667, 0.3669], ["N", 0.3333, 0.5, 0.3669], ["N", 0.5, 0.8333, 0.3669], ["N", 0.5, 0.3333, 0.3669], ["N", 0.6667, 0.6667, 0.3669], ["N", 0.8333, 1.0, 0.3669], ["N", 0.6667, 0.1667, 0.3669], ["N", 0.8333, 0.5, 0.3669], ["N", 0.0, 0.8333, 0.3669], ["N", 1.0, 0.3333, 0.3669], ["H", 0.3333, 1.0, 0.3449], ["H", 0.1667, 0.1667, 0.3449], ["H", 0.3333, 0.5, 0.3449], ["H", 0.5, 0.8333, 0.3449], ["H", 0.6667, 0.6667, 0.3449], ["H", 0.6667, 0.1667, 0.3449], ["H", 0.8333, 0.5, 0.3449], ["H", 0.0, 0.8333, 0.3449], ["H", 1.0, 0.3333, 0.3449], ["Ga", 0.0006, 0.5019, 0.0009], ["Ga", 0.168, 0.8375, 0.9991], ["Ga", 0.0032, 0.0028, 0.9996], ["Ga", 0.1685, 0.3342, 0.9997], ["Ga", 0.3334, 0.6687, 0.0017], ["Ga", 0.3356, 0.1733, 0.9982], ["Ga", 0.4978, 0.5034, 0.0023], ["Ga", 0.6672, 0.8347, 0.0006], ["Ga", 0.5033, 0.0014, 0.9996], ["Ga", 0.6693, 0.3347, 0.9994], ["Ga", 0.8273, 0.6658, 0.9999], ["Ga", 0.8335, 0.1644, 0.0003], ["N", 0.1655, 0.6706, 0.0139], ["N", 0.3367, 0.0064, 0.0128], ["N", 0.1698, 0.1684, 0.0139], ["N", 0.3298, 0.5016, 0.015], ["N", 0.5013, 0.8349, 0.0148], ["N", 0.502, 0.3352, 0.0132], ["N", 0.6646, 0.6686, 0.0147], ["N", 0.8373, 0.0003, 0.0141], ["N", 0.6683, 0.1688, 0.0136], ["N", 0.8334, 0.5021, 0.0136], ["N", 0.998, 0.8321, 0.0126], ["N", 0.0003, 0.3333, 0.0141], ["Ga", 0.1663, 0.6674, 0.0559], ["Ga", 0.3342, 0.0015, 0.0552], ["Ga", 0.1674, 0.167, 0.0557], ["Ga", 0.3321, 0.5, 0.0564], ["Ga", 0.5005, 0.8338, 0.0562], ["Ga", 0.4999, 0.3326, 0.0555], ["Ga", 0.6666, 0.6674, 0.0563], ["Ga", 0.8343, 0.0002, 0.0559], ["Ga", 0.6668, 0.1669, 0.0556], ["Ga", 0.8332, 0.5002, 0.0557], ["Ga", 0.9998, 0.833, 0.0553], ["Ga", 0.0002, 0.333, 0.0558], ["N", 0.0, 0.5, 0.0697], ["N", 0.1667, 0.8333, 0.0697], ["N", 0.0, 0.0, 0.0697], ["N", 0.1667, 0.3333, 0.0697], ["N", 0.3333, 0.6667, 0.0697], ["N", 0.3333, 0.1667, 0.0697], ["N", 0.5, 0.5, 0.0697], ["N", 0.6667, 0.8333, 0.0697], ["N", 0.5, 0.0, 0.0697], ["N", 0.6667, 0.3333, 0.0697], ["N", 0.8333, 0.6667, 0.0697], ["N", 0.8333, 0.1667, 0.0697], ["Ga", 0.0, 0.5, 0.1119], ["Ga", 0.1667, 0.8333, 0.1119], ["Ga", 0.0, 0.0, 0.1119], ["Ga", 0.1667, 0.3333, 0.1119], ["Ga", 0.3333, 0.6667, 0.1119], ["Ga", 0.3333, 0.1667, 0.1119], ["Ga", 0.5, 0.5, 0.1119], ["Ga", 0.6667, 0.8333, 0.1119], ["Ga", 0.5, 0.0, 0.1119], ["Ga", 0.6667, 0.3333, 0.1119], ["Ga", 0.8333, 0.6667, 0.1119], ["Ga", 0.8333, 0.1667, 0.1119], ["N", 0.1667, 0.6667, 0.1257], ["N", 0.3333, 1.0, 0.1257], ["N", 0.1667, 0.1667, 0.1257], ["N", 0.3333, 0.5, 0.1257], ["N", 0.5, 0.8333, 0.1257], ["N", 0.5, 0.3333, 0.1257], ["N", 0.6667, 0.6667, 0.1257], ["N", 0.8333, 1.0, 0.1257], ["N", 0.6667, 0.1667, 0.1257], ["N", 0.8333, 0.5, 0.1257], ["N", 0.0, 0.8333, 0.1257], ["N", 1.0, 0.3333, 0.1257], ["Ga", 0.1667, 0.6667, 0.1679], ["Ga", 0.3333, 1.0, 0.1679], ["Ga", 0.1667, 0.1667, 0.1679], ["Ga", 0.3333, 0.5, 0.1679], ["Ga", 0.5, 0.8333, 0.1679], ["Ga", 0.5, 0.3333, 0.1679], ["Ga", 0.6667, 0.6667, 0.1679], ["Ga", 0.8333, 1.0, 0.1679], ["Ga", 0.6667, 0.1667, 0.1679], ["Ga", 0.8333, 0.5, 0.1679], ["Ga", 0.0, 0.8333, 0.1679], ["Ga", 1.0, 0.3333, 0.1679], ["N", 0.0, 0.5, 0.1817], ["N", 0.1667, 0.8333, 0.1817], ["N", 0.0, 0.0, 0.1817], ["N", 0.1667, 0.3333, 0.1817], ["N", 0.3333, 0.6667, 0.1817], ["N", 0.3333, 0.1667, 0.1817], ["N", 0.5, 0.5, 0.1817], ["N", 0.6667, 0.8333, 0.1817], ["N", 0.5, 0.0, 0.1817], ["N", 0.6667, 0.3333, 0.1817], ["N", 0.8333, 0.6667, 0.1817], ["N", 0.8333, 0.1667, 0.1817], ["Ga", 0.0, 0.5, 0.2238], ["Ga", 0.1667, 0.8333, 0.2238], ["Ga", 0.0, 0.0, 0.2238], ["Ga", 0.1667, 0.3333, 0.2238], ["Ga", 0.3333, 0.6667, 0.2238], ["Ga", 0.3333, 0.1667, 0.2238], ["Ga", 0.5, 0.5, 0.2238], ["Ga", 0.6667, 0.8333, 0.2238], ["Ga", 0.5, 0.0, 0.2238], ["Ga", 0.6667, 0.3333, 0.2238], ["Ga", 0.8333, 0.6667, 0.2238], ["Ga", 0.8333, 0.1667, 0.2238], ["N", 0.1667, 0.6667, 0.2376], ["N", 0.3333, 1.0, 0.2376], ["N", 0.1667, 0.1667, 0.2376], ["N", 0.3333, 0.5, 0.2376], ["N", 0.5, 0.8333, 0.2376], ["N", 0.5, 0.3333, 0.2376], ["N", 0.6667, 0.6667, 0.2376], ["N", 0.8333, 1.0, 0.2376], ["N", 0.6667, 0.1667, 0.2376], ["N", 0.8333, 0.5, 0.2376], ["N", 0.0, 0.8333, 0.2376], ["N", 1.0, 0.3333, 0.2376], ["H", 0.3333, 1.0, 0.2596], ["H", 0.1667, 0.1667, 0.2596], ["H", 0.3333, 0.5, 0.2596], ["H", 0.5, 0.8333, 0.2596], ["H", 0.6667, 0.6667, 0.2596], ["H", 0.6667, 0.1667, 0.2596], ["H", 0.8333, 0.5, 0.2596], ["H", 0.0, 0.8333, 0.2596], ["H", 1.0, 0.3333, 0.2596], ["O", 0.5327, 0.2007, 0.871], ["Ta", 0.3453, 0.8398, 0.9404], ["O", 0.9737, 0.3638, 0.7416], ["N", 0.1253, 0.0005, 0.7522], ["N", 0.5263, 0.0049, 0.6487], ["O", 0.8759, 0.3097, 0.852], ["O", 0.1585, 0.1469, 0.8354], ["O", 0.4572, 0.4874, 0.9641], ["O", 0.9481, 0.7576, 0.861], ["O", 0.9704, 0.3078, 0.9053], ["O", 0.0021, 0.3529, 0.7992], ["O", 0.4959, 0.8685, 0.9085], ["Ta", 0.9001, 0.9129, 0.8829], ["Ta", 0.0286, 0.704, 0.8949], ["Ta", 0.1786, 0.0123, 0.9365], ["N", 0.9741, 0.1073, 0.873], ["N", 0.8364, 0.1578, 0.959], ["O", 0.5305, 0.434, 0.9167], ["Mg", 0.7835, 0.2907, 0.7242], ["Ta", 0.0409, 0.4842, 0.8302], ["O", 0.1723, 0.8731, 0.8017], ["Ta", 0.6344, 0.9538, 0.6774], ["N", 0.8587, 0.7921, 0.7428], ["Ta", 0.6199, 0.923, 0.8032], ["O", 0.6814, 0.8592, 0.9616], ["O", 0.3443, 0.9935, 0.9111], ["Ta", 0.0389, 0.8278, 0.7733], ["Ta", 0.8873, 0.2059, 0.7743], ["Mg", 0.3411, 0.3447, 0.6664], ["N", 0.5313, 0.5488, 0.7399], ["Ta", 0.1075, 0.5572, 0.7367], ["O", 0.4193, 0.2063, 0.81], ["Ta", 0.4241, 0.6208, 0.7207], ["O", 0.7361, 0.659, 0.6904], ["O", 0.6934, 0.1335, 0.9069], ["O", 0.0853, 0.6031, 0.8661], ["N", 0.0381, 0.6884, 0.7471], ["O", 0.4546, 0.6245, 0.8741], ["O", 0.8777, 0.777, 0.7983], ["Ta", 0.5661, 0.3999, 0.7293], ["N", 0.7461, 0.9076, 0.9032], ["N", 0.0411, 0.8914, 0.9066], ["O", 0.5369, 0.7629, 0.8269], ["N", 0.1769, 0.4319, 0.8554], ["Mg", 0.6511, 0.4933, 0.6629], ["O", 0.6283, 0.5689, 0.81], ["N", 0.294, 0.6101, 0.7472], ["O", 0.9382, 0.1076, 0.7462], ["N", 0.1104, 0.572, 0.697], ["O", 0.8123, 0.6707, 0.6406], ["Ta", 0.8878, 0.6726, 0.7186], ["Mg", 0.2457, 0.0483, 0.8229], ["O", 0.4954, 0.4859, 0.6432], ["Ta", 0.5931, 0.8254, 0.8715], ["O", 0.1691, 0.8491, 0.6439], ["N", 0.5162, 0.9866, 0.959], ["Ta", 0.2638, 0.5935, 0.8824], ["Ta", 0.8102, 0.6443, 0.8313], ["O", 0.6684, 0.2971, 0.8155], ["O", 0.6186, 0.8287, 0.7712], ["O", 0.3187, 0.4901, 0.6916], ["Ta", 0.175, 0.5162, 0.6635], ["Ta", 0.9845, 0.9917, 0.7254], ["O", 0.398, 0.3654, 0.8517], ["Ta", 0.5528, 0.1708, 0.7867], ["Ta", 0.5463, 0.3229, 0.8429], ["N", 0.1633, 0.3273, 0.9587], ["Ta", 0.5292, 0.1587, 0.6722], ["Mg", 0.4744, 0.5597, 0.8349], ["O", 0.3427, 0.0256, 0.6932], ["Ta", 0.1887, 0.2615, 0.8655], ["Ta", 0.1901, 0.9969, 0.6668], ["O", 0.3257, 0.1946, 0.9562], ["O", 0.6451, 0.317, 0.6457], ["O", 0.7487, 0.7961, 0.8547], ["N", 0.6634, 0.1358, 0.6943], ["O", 0.8183, 0.9537, 0.6944], ["O", 0.3757, 0.7908, 0.8635], ["O", 0.6754, 0.3478, 0.9593], ["N", 0.8683, 0.5647, 0.9104], ["N", 0.4919, 0.3187, 0.6933], ["Ta", 0.828, 0.8235, 0.6646], ["O", 0.9946, 0.4779, 0.9614], ["O", 0.1919, 0.6248, 0.8123], ["Ta", 0.6778, 0.9969, 0.9387], ["O", 0.2796, 0.4864, 0.9126], ["O", 0.0166, 0.4788, 0.6419], ["O", 0.3254, 0.6931, 0.9627], ["O", 0.2381, 0.2167, 0.9036], ["N", 0.7175, 0.1951, 0.7642], ["O", 0.1444, 0.1044, 0.6992], ["Ta", 0.704, 0.4931, 0.9354], ["Ta", 0.3388, 0.3721, 0.9355], ["N", 0.3166, 0.1527, 0.6453], ["N", 0.6366, 0.0093, 0.8567], ["O", 0.6907, 0.4955, 0.8573], ["O", 0.4743, 0.2248, 0.752], ["O", 0.9971, 0.8411, 0.6928], ["N", 0.2026, 0.8759, 0.9585], ["O", 0.7723, 0.6378, 0.9615], ["O", 0.0445, 0.0081, 0.9605], ["O", 0.3177, 0.972, 0.8515], ["O", 0.9118, 0.5589, 0.8202], ["Mg", 0.3023, 0.8214, 0.8229], ["O", 0.1761, 0.3499, 0.6459], ["Ta", 0.9971, 0.3259, 0.9446], ["Ta", 0.8272, 0.165, 0.8767], ["Ta", 0.4541, 0.0002, 0.8783], ["N", 0.6933, 0.864, 0.6459], ["O", 0.3126, 0.6644, 0.6434], ["O", 0.0011, 0.9695, 0.6449], ["O", 0.8168, 0.0626, 0.8031], ["Mg", 0.3011, 0.1117, 0.727], ["N", 0.4819, 0.9811, 0.798], ["Mg", 0.6813, 0.6914, 0.7728], ["N", 0.7624, 0.4687, 0.7251], ["O", 0.5141, 0.8043, 0.7008], ["O", 0.1992, 0.6966, 0.911]]}, "definitions": "The barrier for holes is the channel's valence edge less the insulator's, and that for electrons is the insulator's conduction edge less the channel's. By our own rule, the glass's valence edge passes over one filled level for every 20 anions, which in oxides usually puts it 0.2 to 0.7 eV under the highest, and with nitrogen can put it further. Its conduction edge passes over up to as many empty levels that are spread over fewer than ten atoms.", "run_times": ["r²SCAN and HSE06 on the channel's crystal (4 atoms): 11 s on 16 vCPUs (Intel Xeon).", "melt, quench and vibrations of the glass with PET-MAD, 6 runs (102 atoms): 1,471 to 2,422 s each on 4 vCPUs (AMD EPYC, Intel Xeon).", "r²SCAN relaxation of the glass in the DFT code, 6 runs (102 atoms): 153 to 672 s each on 16 vCPUs (AMD EPYC, Intel Xeon).", "levels of the glass in the DFT code, once with HSE06 and twice with dielectric-dependent PBE0, 6 runs (102 atoms): 241 to 508 s each on 16 vCPUs (AMD EPYC, Intel Xeon).", "melt and quench of the insulator on the channel with PET-MAD, 10 runs (286 atoms): 893 to 1,789 s each on 16 vCPUs (AMD EPYC, Intel Xeon).", "r²SCAN relaxation of the stack in the DFT code, 10 runs (376 atoms): 402 to 567 s each on 16 vCPUs (AMD EPYC, Intel Xeon)."]}